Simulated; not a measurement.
{"series": "Loss of NHiPr from MMe3(NHiPr) as a radical, in the gas", "what_changes": "the central atom, M", "about": "These values are gathered from the members' own records, and the series may have further members that aren't given here. A pair of members is compared in the methods that have both. The methods disagree on it if two put it in opposite orders, each by more than any stated margin, and it's otherwise too close to tell if one is within that margin. Signs are counted likewise. A percentage is null where the mean size is within the margin. Agreement between methods doesn't show that they're right.", "quantities": [{"quantity": "the reaction's enthalpy at 298 K, in kJ/mol", "methods_and_checks": ["Single points, in Gaussian bases, on PBE0-D3(BJ) structures, with shared vibrational and spin–orbit terms. CCSD(T) is in a triple-zeta basis, with MP2's correction to quadruple zeta. A member may never have been made. The check that follows covers only the members that are marked as within it. On 36 measured main-group bond enthalpies (nearly all to H, halogens or alkyls, and none of them to Ga or In), ωB97M-V is off by a mean of 10 kJ/mol (3.1%), and passes the marks that were set beforehand."], "members": [{"member": "SiMe3(NHiPr)", "ωB97M-V": 436.0, "PBE0-D3(BJ)": 407.5, "r²SCAN-D4": 395.7, "ωB97M(2)": 435.5, "CCSD(T)": 430.0}, {"member": "GeMe3(NHiPr)", "ωB97M-V": 343.5, "PBE0-D3(BJ)": 330.4, "r²SCAN-D4": 317.6, "ωB97M(2)": 353.2, "CCSD(T)": 351.6}, {"member": "SnMe3(NHiPr)", "ωB97M-V": 297.5, "PBE0-D3(BJ)": 283.5, "r²SCAN-D4": 270.7, "ωB97M(2)": 305.4, "CCSD(T)": 304.2}], "agreement": {"margin": 4.0, "all methods": {"on_each_member's_sign": {"agree": 3, "disagree": 0}, "on_each_pair's_order": {"agree": 3, "disagree": 0}}, "PBE0-D3(BJ) against ωB97M-V": {"on_each_member's_sign": {"agree": 3, "disagree": 0}, "on_each_pair's_order": {"agree": 3, "disagree": 0}, "mean_difference": -18.5, "mean_absolute_difference_as_percent_of_the_mean_size": 5.2, "mean_absolute_difference_in_changes_between_members_as_percent_of_their_mean_size": 11.1}, "r²SCAN-D4 against ωB97M-V": {"on_each_member's_sign": {"agree": 3, "disagree": 0}, "on_each_pair's_order": {"agree": 3, "disagree": 0}, "mean_difference": -31.0, "mean_absolute_difference_as_percent_of_the_mean_size": 8.6, "mean_absolute_difference_in_changes_between_members_as_percent_of_their_mean_size": 10.4}, "ωB97M(2) against ωB97M-V": {"on_each_member's_sign": {"agree": 3, "disagree": 0}, "on_each_pair's_order": {"agree": 3, "disagree": 0}, "mean_difference": 5.7, "mean_absolute_difference_as_percent_of_the_mean_size": 1.7, "mean_absolute_difference_in_changes_between_members_as_percent_of_their_mean_size": 7.4}, "CCSD(T) against ωB97M-V": {"on_each_member's_sign": {"agree": 3, "disagree": 0}, "on_each_pair's_order": {"agree": 3, "disagree": 0}, "mean_difference": 2.93, "mean_absolute_difference_as_percent_of_the_mean_size": 1.9, "mean_absolute_difference_in_changes_between_members_as_percent_of_their_mean_size": 10.2}}}, {"quantity": "the length of the bond that breaks, in Å", "methods_and_checks": ["Relaxed in PBE0-D3(BJ), in the DFT code. On 33 measured gas-phase bond lengths, PBE0-D3(BJ) is off by a mean of 0.009 Å (0.5%), and passes the marks that were set beforehand."], "members": [{"member": "SiMe3(NHiPr)", "PBE0-D3(BJ)": 1.724}, {"member": "GeMe3(NHiPr)", "PBE0-D3(BJ)": 1.841}, {"member": "SnMe3(NHiPr)", "PBE0-D3(BJ)": 2.046}]}]}